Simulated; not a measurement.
{"series": "decomposition of an adsorbed fragment, as the crystal changes (reaction: In(CH₃)₂* → InCH₃* + CH₃*; face: (001)-2×1; cover of the other sites: none; site: the two atoms of one dimer; other atom's group: CH₃)", "what_changes": "the crystal", "about": "These values are gathered from the members' own records, and the series may have further members that aren't given here. A pair of members is compared in the methods that have both. The methods disagree on it if two put it in opposite orders, each by more than any stated margin, and it's otherwise too close to tell if one is within that margin. Signs are counted likewise. A percentage is null where the mean size is within the margin. Agreement between methods doesn't show that they're right.", "quantities": [{"quantity": "the barrier from the lowest earlier minimum on the surface to the saddle, in eV", "methods_and_checks": ["Plane-wave PAW DFT on slabs in the DFT code, with no zero-point terms. A learned potential proposed the structures, r²SCAN+rVV10 converged them, and any other method is a single point on those. This sort of step missed our check against measurements. Against a barrier that we estimated from the measured lifetime of SiH₃ on Si(001) and an assumed prefactor, with zero-point terms added and the lowest of our mechanisms, r²SCAN+rVV10 was 0.34 eV too low (36% of its size). On the same structures the error was 0.34 eV (37%) in HSE06-D3(BJ), 0.53 eV (56%) in rev-vdW-DF2, 0.40 eV (43%) in RPBE. RPBE has no dispersion term, so can put a state that dispersion binds, as it does a large adsorbed molecule, far too high. The methods' agreement is therefore also counted without it."], "members": [{"member": "Ge, at the two atoms of one dimer (Ge–In(CH₃)₂ and Ge–CH₃)", "r²SCAN+rVV10": 0.56, "HSE06-D3(BJ)": 0.62, "rev-vdW-DF2": 0.55, "RPBE": 0.83}, {"member": "Si, at the two atoms of one dimer (Si–In(CH₃)₂ and Si–CH₃)", "note": "Its own record lists a doubt. ", "r²SCAN+rVV10": 0.23, "HSE06-D3(BJ)": 0.25, "rev-vdW-DF2": 0.24, "RPBE": 0.24}], "agreement": {"margin": 0.03, "all methods but RPBE": {"on_each_member's_sign": {"agree": 2, "disagree": 0}, "on_each_pair's_order": {"agree": 1, "disagree": 0}}, "all methods": {"on_each_member's_sign": {"agree": 2, "disagree": 0}, "on_each_pair's_order": {"agree": 1, "disagree": 0}}, "HSE06-D3(BJ) against r²SCAN+rVV10": {"on_each_member's_sign": {"agree": 2, "disagree": 0}, "on_each_pair's_order": {"agree": 1, "disagree": 0}, "mean_difference": 0.04, "mean_absolute_difference_as_percent_of_the_mean_size": 10.1, "mean_absolute_difference_in_changes_between_members_as_percent_of_their_mean_size": 12.1}, "rev-vdW-DF2 against r²SCAN+rVV10": {"on_each_member's_sign": {"agree": 2, "disagree": 0}, "on_each_pair's_order": {"agree": 1, "disagree": 0}, "mean_difference": 0.0, "mean_absolute_difference_as_percent_of_the_mean_size": 2.5, "mean_absolute_difference_in_changes_between_members_as_percent_of_their_mean_size": 6.1}, "RPBE against r²SCAN+rVV10": {"on_each_member's_sign": {"agree": 2, "disagree": 0}, "on_each_pair's_order": {"agree": 1, "disagree": 0}, "mean_difference": 0.14, "mean_absolute_difference_as_percent_of_the_mean_size": 35.4, "mean_absolute_difference_in_changes_between_members_as_percent_of_their_mean_size": 78.8}}}, {"quantity": "the largest rise on the whole way from the reactants to the products, any desorption included, in eV", "methods_and_checks": ["Plane-wave PAW DFT on slabs in the DFT code, with no zero-point terms. A learned potential proposed the structures, r²SCAN+rVV10 converged them, and any other method is a single point on those. This sort of step missed our check against measurements. Against a barrier that we estimated from the measured lifetime of SiH₃ on Si(001) and an assumed prefactor, with zero-point terms added and the lowest of our mechanisms, r²SCAN+rVV10 was 0.34 eV too low (36% of its size). On the same structures the error was 0.34 eV (37%) in HSE06-D3(BJ), 0.53 eV (56%) in rev-vdW-DF2, 0.40 eV (43%) in RPBE. RPBE has no dispersion term, so can put a state that dispersion binds, as it does a large adsorbed molecule, far too high. The methods' agreement is therefore also counted without it."], "members": [{"member": "Ge, at the two atoms of one dimer (Ge–In(CH₃)₂ and Ge–CH₃)", "r²SCAN+rVV10": 0.56, "HSE06-D3(BJ)": 0.62, "rev-vdW-DF2": 0.55, "RPBE": 0.83}, {"member": "Si, at the two atoms of one dimer (Si–In(CH₃)₂ and Si–CH₃)", "note": "Its own record lists a doubt. ", "r²SCAN+rVV10": 0.23, "HSE06-D3(BJ)": 0.25, "rev-vdW-DF2": 0.24, "RPBE": 0.24}], "agreement": {"margin": 0.03, "all methods but RPBE": {"on_each_member's_sign": {"agree": 2, "disagree": 0}, "on_each_pair's_order": {"agree": 1, "disagree": 0}}, "all methods": {"on_each_member's_sign": {"agree": 2, "disagree": 0}, "on_each_pair's_order": {"agree": 1, "disagree": 0}}, "HSE06-D3(BJ) against r²SCAN+rVV10": {"on_each_member's_sign": {"agree": 2, "disagree": 0}, "on_each_pair's_order": {"agree": 1, "disagree": 0}, "mean_difference": 0.04, "mean_absolute_difference_as_percent_of_the_mean_size": 10.1, "mean_absolute_difference_in_changes_between_members_as_percent_of_their_mean_size": 12.1}, "rev-vdW-DF2 against r²SCAN+rVV10": {"on_each_member's_sign": {"agree": 2, "disagree": 0}, "on_each_pair's_order": {"agree": 1, "disagree": 0}, "mean_difference": 0.0, "mean_absolute_difference_as_percent_of_the_mean_size": 2.5, "mean_absolute_difference_in_changes_between_members_as_percent_of_their_mean_size": 6.1}, "RPBE against r²SCAN+rVV10": {"on_each_member's_sign": {"agree": 2, "disagree": 0}, "on_each_pair's_order": {"agree": 1, "disagree": 0}, "mean_difference": 0.14, "mean_absolute_difference_as_percent_of_the_mean_size": 35.4, "mean_absolute_difference_in_changes_between_members_as_percent_of_their_mean_size": 78.8}}}, {"quantity": "the reaction energy, in eV", "methods_and_checks": ["Plane-wave PAW DFT on slabs in the DFT code, with no zero-point terms. A learned potential proposed the structures, r²SCAN+rVV10 converged them, and any other method is a single point on those. This sort of step missed our check against measurements. Against a barrier that we estimated from the measured lifetime of SiH₃ on Si(001) and an assumed prefactor, with zero-point terms added and the lowest of our mechanisms, r²SCAN+rVV10 was 0.34 eV too low (36% of its size). On the same structures the error was 0.34 eV (37%) in HSE06-D3(BJ), 0.53 eV (56%) in rev-vdW-DF2, 0.40 eV (43%) in RPBE. RPBE has no dispersion term, so can put a state that dispersion binds, as it does a large adsorbed molecule, far too high. The methods' agreement is therefore also counted without it."], "members": [{"member": "Ge, at the two atoms of one dimer (Ge–In(CH₃)₂ and Ge–CH₃)", "r²SCAN+rVV10": -1.12, "HSE06-D3(BJ)": -1.04, "rev-vdW-DF2": -0.92, "RPBE": -0.81}, {"member": "Si, at the two atoms of one dimer (Si–In(CH₃)₂ and Si–CH₃)", "note": "Its own record lists a doubt.", "r²SCAN+rVV10": -1.8, "HSE06-D3(BJ)": -1.73, "rev-vdW-DF2": -1.66, "RPBE": -1.63}], "agreement": {"margin": 0.03, "all methods but RPBE": {"on_each_member's_sign": {"agree": 2, "disagree": 0}, "on_each_pair's_order": {"agree": 1, "disagree": 0}}, "all methods": {"on_each_member's_sign": {"agree": 2, "disagree": 0}, "on_each_pair's_order": {"agree": 1, "disagree": 0}}, "HSE06-D3(BJ) against r²SCAN+rVV10": {"on_each_member's_sign": {"agree": 2, "disagree": 0}, "on_each_pair's_order": {"agree": 1, "disagree": 0}, "mean_difference": 0.075, "mean_absolute_difference_as_percent_of_the_mean_size": 5.1, "mean_absolute_difference_in_changes_between_members_as_percent_of_their_mean_size": 1.5}, "rev-vdW-DF2 against r²SCAN+rVV10": {"on_each_member's_sign": {"agree": 2, "disagree": 0}, "on_each_pair's_order": {"agree": 1, "disagree": 0}, "mean_difference": 0.17, "mean_absolute_difference_as_percent_of_the_mean_size": 11.6, "mean_absolute_difference_in_changes_between_members_as_percent_of_their_mean_size": 8.8}, "RPBE against r²SCAN+rVV10": {"on_each_member's_sign": {"agree": 2, "disagree": 0}, "on_each_pair's_order": {"agree": 1, "disagree": 0}, "mean_difference": 0.24, "mean_absolute_difference_as_percent_of_the_mean_size": 16.4, "mean_absolute_difference_in_changes_between_members_as_percent_of_their_mean_size": 20.6}}}]}